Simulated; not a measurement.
{"formula": "ScMoC2", "space_group": "R-3m", "property": "relaxed structure and formation energy", "method": {"name": "r²SCAN", "program": "dft", "known_error": "On alloys and other crystals with few anions or none in our tests, it missed measured formation enthalpies by 0.05 eV per atom and volumes by 1.5% on average. Its competing phases and elements may have used any of our builds. Put on one zero, their energies agreed within 0.13 meV per atom in nine of ten, but about one magnetic run in fifty ended in another state."}, "notes": ["A learned potential took the relaxation's first steps, and DFT finished it. No distortion of lower symmetry was looked for, except any that an order of spins or orbitals brings, so the crystal may be unstable against one.", "The hull is built from a list of measured and predicted phases of these elements, in the same method. Most of those were relaxed by a learned potential and then loosely by DFT, which in a few left the potential's cell as it was.", "In our tests the cohesive energies of 22 transition metals missed by 0.4 eV per atom on average, and a compound carries its elements' errors in proportion.", "The states at the Fermi level are averaged over about 0.1 eV.", "The formation energy is relative to hcp Sc (ferromagnetic in r²SCAN, unlike the real metal; the moments lower that metal by about 40 meV per Sc atom), bcc Mo and graphite."], "values": {"formation_energy_eV_per_atom": -0.444, "energy_above_hull_meV_per_atom": 17, "cohesive_energy_eV_per_atom": 6.67, "band_gap_eV": 0.0, "states_at_fermi_level_per_eV_per_atom": 0.43, "unenhanced_sommerfeld_coefficient_mJ_per_K2_per_mol_of_atoms": 1.02, "density_g_per_cm3": 6.17, "volume_Å3_per_atom": 11.09, "magnetic_order": "none", "dimensions_of_bonding": 3, "is_polar": false, "nearest_neighbours_Å": {"Mo–C": 2.18, "Sc–C": 2.29}, "neighbours": {"Sc": "6 C at 2.29 Å, 6 Sc at 3.12 Å and 6 Mo at 3.19 Å [ScC₆ octahedron, angles 86 to 94°]", "Mo": "6 C at 2.18 Å, 6 Mo at 3.12 Å and 6 Sc at 3.19 Å [MoC₆ octahedron]", "C": "3 Mo at 2.18 Å and 3 Sc at 2.29 Å"}, "lowest_mixture_of_other_formulas": [{"formula": "Sc2Mo2C3", "space_group": "C2/m", "share_of_atoms": 0.875, "formation_energy_eV_per_atom": -0.527, "structure_is_from": "OQMD"}, {"formula": "C", "share_of_atoms": 0.125}], "energy_above_that_mixture_meV_per_atom": 17}, "structure": {"cell": {"a": 3.119, "c": 15.798}, "sites": [["Sc", "3a", 0, 0, 0], ["Mo", "3b", 0, 0, 0.5], ["C", "6c", 0, 0, 0.2442]], "relaxed_in": "r²SCAN", "before_relaxation": {"source": "a calculated one from the Alexandria database", "space_group": "R-3m", "cell": {"a": 3.125, "c": 15.877}, "sites": [["Sc", "3a", 0, 0, 0], ["Mo", "3b", 0, 0, 0.5], ["C", "6c", 0, 0, 0.2447]]}}, "notes_on_the_results": {"notes": ["Through its 6 C, Sc shares edges with 6 Sc and 6 Mo, and corners with 6 Mo. Through its 6 C, Mo shares edges with 6 Sc and 6 Mo, and corners with 6 Sc.", "Another structure of this formula, one built by analogy with a form of ScCrC₂, in space group P6_3/mmc, lies 11 meV per atom below the crystal. That structure has a formation energy of −0.455 eV per atom and 11.1 Å³ per atom, and is listed with 8 atoms in its primitive cell. On its own mesh of k-points, that structure's gap is zero in r²SCAN.", "No lower state came from starting with parallel or opposed spins."]}, "run_times": {"relaxation_and_ground_state": ["The learned potential PET-MAD, first guess at the structure, which DFT may not use (4 atoms): 9 s on 4 vCPUs (Intel Xeon).", "r²SCAN single point, 6 runs: from 5 s (4 atoms, 196 k-points, spin-polarised) to 10 s (8 atoms, 432 k-points, spin-polarised, light settings) on 4 vCPUs (AMD EPYC), summing to 40 s.", "r²SCAN single point, 2 runs (8 atoms, 432 k-points, spin-polarised, light settings): 6 to 9 s each on 16 vCPUs (AMD EPYC).", "r²SCAN relaxation (4 atoms, 864 k-points, 6 steps): 9 s on 4 vCPUs (AMD EPYC).", "r²SCAN relaxation (4 atoms, 5,324 k-points, 5 steps): 12 s on 16 vCPUs (AMD EPYC).", "r²SCAN single point with band energies (4 atoms, 1,323 k-points, bands at 522 k-points): 9 s on 4 vCPUs (AMD EPYC).", "Together these used 12 vCPU-minutes."]}}